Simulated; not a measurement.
{"formula": "Rb2MoO2S2", "space_group": "C2/c", "property": "Bader charges", "method": {"name": "r²SCAN+rVV10, with Bader's analysis of the density", "program": "our DFT code", "known_error": "In our tests on over 100 crystals, our DFT code's and VASP's mean charges of an element differed by 0.01 e in the median, and by about 0.3 e at most, in perchlorates, where our DFT code's match a calculation with all the electrons."}, "notes": ["A Bader charge is not an oxidation state: in a salt it's usually smaller, and in an alloy it also counts how the atoms share the space.", "Our own script averages the atoms' charges, and gives any maximum of the density on a bond between two like atoms of a non-metal or metalloid to those atoms.", "The remaining notes are on the crystal's structure and ground state.", "The gap in r²SCAN+rVV10 is typically 20 to 30% too narrow, by our tests."], "structure": {"cell": {"a": 11.172, "b": 7.351, "c": 9.553, "beta": 118.86}, "sites": [["Rb", "8f", 0.2008, 0.0574, 0.3362], ["Mo", "4e", 0, 0.578, 0.25], ["O", "8f", 0.1474, 0.4446, 0.3231], ["S", "8f", 0.0139, 0.2442, 0.9453]], "relaxed_in": "r²SCAN+rVV10", "starting_structure": "a calculated one from the Materials Project"}, "values": {"mean_charges_e": {"Rb": 0.86, "Mo": 2.2, "O": -1.03, "S": -0.93}, "mean_basin_volumes_Å3": {"Rb": 26.8, "Mo": 12.6, "O": 17.8, "S": 35.0}}, "ground_state": {"method": "r²SCAN+rVV10", "program": "our DFT code", "energy_above_hull_meV_per_atom": 0, "magnetic_order": "none"}, "run_times": {"this_property": ["Our DFT code, r²SCAN+rVV10 single point with Bader charges (14 atoms, 128 k-points): 15 s on 16 vCPUs (AMD EPYC)."]}}